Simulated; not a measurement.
{"formula": "Mg2TiO4", "space_group": "P4_122", "property": "barrier to an ion's migration", "of": {"ion": "Mg", "charge": 2, "mechanism": "interstitial", "path": "the easiest"}, "method": {"name": "r²SCAN in a supercell, on paths from nudged elastic bands in the learned potential PET-MAD", "program": "The DFT code, with UPET 0.3.1 and ASE 3.30 for the paths", "known_error": "For insulators' own interstitials we have compared only four barriers with measurements, and plain r²SCAN was 0.2 to 0.4 eV too low for F in three fluorites, and 0.06 for Ag in AgBr."}, "notes": ["The barrier is the least energy, above the lowest form of one isolated interstitial, at which the hops that were found join into an endless path. The energy to make the interstitial, its binding to other defects, and zero-point motion are left out.", "The supercell has 56 atoms and repeats every 8.5 Å, with the crystal's lattice held. The interstitial is made by adding Mg²⁺, against a uniform background charge, so no polaron goes with it.", "The potential's own figures and the hops' lengths come from structures that the learned potential PET-MAD relaxed and DFT didn't. The potential was trained on r²SCAN, and has no notion of charge.", "DFT starts each form from the potential's structure, and can relax it into another, so two forms with one energy in DFT may have become the same.", "Within one search, any second potential only recalculates the energies, with no atom moved, and its figures aren't given here.", "An element's sites are numbered in the order in which the structure lists them.", "The search follows a limited number of forms and hops, and can miss a lower path.", "Fixed settings of the search for hops, unless a run says otherwise: BFGS relaxes the defect's forms to 0.015 eV/Å or for 150 steps, whichever comes first. Each hop is first relaxed halfway along, in up to 5 of the roomiest ways past the atoms in between. Only hops that may bear on a barrier, and a few more, get a band, by one of those ways. Another way gets one only if its middle lies below that band's top, so a lower way can be missed. A band starts with 5 to 9 images between its ends, and has springs of 1 eV/Å² and the improved tangent. FIRE moves it to 0.3 eV/Å or for 25 steps, and then, with its top image climbing and looser limits for the others, to 0.04 eV/Å or for 80 steps. A band that passes a resting place is split there. A top image that hasn't settled is then moved on its own, by BFGS. A hop is given up if its ends relax to other places, if over 0.12 eV/Å is left on its top image, or if an atom jumps over 2.2 Å between images. In a larger cell BFGS relaxes each form and saddle to 0.01 eV/Å or for 110 steps, with a saddle kept from moving along its unstable mode, or along its band if none is found. It counts as lost there if its fastest atom's distance to one of its 4 nearest neighbours changes by over 0.3 Å. Any band still running 120 minutes into the search is stopped, and so is any relaxation at 180 minutes.", "Fixed settings of the denser bands in PET-MAD: up to 12 hops that still have no saddle, and may decide the easiest path or the barrier that was asked for, get such bands from two starts, and keep the lower. Those have 7 to 35 images between their ends, whatever number the run has set, and springs of 5 eV/Å². FIRE moves them whole for up to 250 steps, and only then do their top images climb, by BFGS. They are given up 220 minutes into the search, and in this potential the search's other two limits on time are 180 minutes longer than usual.", "Fixed settings of DFT's correction of a hop: it takes up to 10 quasi-Newton steps, which start from the potential's force constants and move no atom over 0.2 Å. They end once the next is predicted to change the energy by under 0.02 eV, or 0.06 after the last that is allowed, and that change is added. A saddle whose first forces reach 0.15 eV/Å (rms) is also tested by a step off it, if any step is left.", "The remaining notes are on the crystal's structure and ground state.", "In a wide-gap oxide of Ti, V, Nb, Ta, Mo or W, the gap in r²SCAN is typically 0 to 15% below the measured edge of absorption, by our tests."], "caution": "Some of these results are doubtful; see the notes after them.", "structure": {"cell": {"a": 5.978, "c": 8.396}, "sites": [["Mg", "4a", 0, 0.2485, 0], ["Mg", "4c", 0.2521, 0.2521, 0.375], ["Ti", "4b", 0.5, 0.2365, 0], ["O", "8d", 0.0266, 0.2627, 0.7523], ["O", "8d", 0.2607, 0.4831, 0.9834]], "relaxed_in": "r²SCAN", "starting_structure": "a calculated one from the Materials Cloud three-dimensional crystals database, as copied in the data set Massive Atomic Diversity"}, "values": {"barrier_eV": 0.25, "path_crosses_the_crystal": "along c", "hops_calculated_in_DFT": [{"between": "form A and form A", "atoms_move_in_step": false, "atoms_move_by_Å": [1.42, 1.42], "saddle_above_the_lowest_form_eV": 0.19}, {"between": "form A and form A", "atoms_move_in_step": false, "atoms_move_by_Å": [1.5, 1.5, 0.91], "saddle_above_the_lowest_form_eV": 0.25}, {"between": "form A and form B", "atoms_move_in_step": false, "atoms_move_by_Å": [1.46, 1.42], "saddle_above_the_lowest_form_eV": 0.37}, {"between": "form A and form B", "atoms_move_in_step": false, "atoms_move_by_Å": [1.5, 1.48, 0.84], "saddle_above_the_lowest_form_eV": 0.39}], "energy_above_the_lowest_form_eV": {"the form that turned up along a path": 0.0, "form A": 0.02, "form B": 0.18}, "neighbours_of_the_ion_that_moves_fastest_at_the_saddle": {"at_the_limiting_saddle": "3 O at 1.85 to 1.96 Å and 2 Mg at 2.61 to 3.04 Å", "nearest_other_atom_there": "O at 2.64 Å", "nearest_O_there_had_they_not_moved": "1.67 to 2.01 Å"}, "by_the_learned_potential_alone": {"barrier_without_size_correction_eV": null, "energies_along_the_limiting_hop_without_size_correction_eV": [0.09, 0.22, 0.37, 0.28, 0.19, 0.28, 0.37, 0.23, 0.1]}}, "ground_state": {"method": "r²SCAN", "program": "dft", "energy_above_hull_meV_per_atom": 5, "magnetic_order": "none"}, "notes_on_the_results": {"notes": ["As the potential relaxes it in this supercell, without DFT, the interstitial can rest in several forms. The lowest turned up only along one of the paths, and is a pair of Mg atoms 2.59 Å apart, in place of one on a site of Mg2. Form A, which is 0.09 eV higher, is a pair of Mg atoms 2.57 Å apart, in place of one on a site of Mg2. Form B, which is 0.24 eV higher, is a pair of Mg atoms 2.55 Å apart, in place of one on a site of Mg2. Form C, which is 0.69 eV higher, is at (0.25, 0.50, 0.25), with 6 O at 2.05 to 2.09 Å, 4 Ti at 2.98 to 3.08 Å, 2 Mg at 2.26 Å and 1 more Mg at 2.98 Å.", "The path passes a resting place that DFT didn't calculate, and that the potential, on a structure that it alone relaxed, puts within 0.19 eV of the lowest form. If DFT had it lower than that form, the barrier would be higher by the difference.", "The barrier isn't corrected for the strain between the defect and its periodic copies, which is often worth 0.1 eV. The potential's correction, from a cell of 280 atoms (15.8 Å), wasn't applied, since its energies shift there against each other by up to 0.40 eV, which is more than strain would explain, so the cell's size may matter more than usual. With the larger cell's energies, the potential's own barrier would go from 0.37 to 0.25 eV. No elastic band was run there, and its forms and saddles were only relaxed again, so one of them may have turned into another.", "In the potential, and before any correction for the cell's size, the limiting hop has a resting place on the way, 0.18 eV below the saddle.", "On the potential's interstitial and saddle, r²SCAN found forces of 0.36 eV/Å (rms). Relaxing them in r²SCAN moved atoms by up to 0.05 Å. That took 1 step for the interstitial and 1 step for the saddle.", "Of 17 candidate hops, the potential has a finished band for 10. The search dropped 1 of the 17 beforehand, for lying over about 5 eV halfway or for sliding to another resting place. With no correction for the cell's size, it has the limiting hop's top at 0.37 eV. The lowest hops that this calculation left to the potential are one from form B to form B, in which 3 atoms move, but not in step, by 1.48, 1.48 and 0.79 Å, with its top at 0.61 eV; one from form A to form C, in which 3 atoms move, but not in step, by 2.14, 1.82 and 1.42 Å, at 0.77 eV; one from form B to form C, in which 3 atoms move, but not in step, by 2.17, 1.82 and 1.46 Å, at 0.77 eV. Those with no finished band include one from form A to form C, of 1.42 Å, whose roughly relaxed middle lies at 0.55 eV (though its saddle is probably over 0.69).", "No barrier is given for all three directions, since one candidate hop's saddle wasn't reached or wasn't sought, and the learned potential's rough energy halfway along it, 0.62 eV in this supercell, leaves open that this hop gives a lower path, once 0.18 eV is allowed for that energy's error.", "The potential's own barrier has no value, since the interstitial's forms shift against each other by 0.25 eV between supercells of 56 and 280 atoms. Taken as they stand, its energies give 0.37 eV in this supercell."]}, "run_times": {"this_property": ["The learned potential PET-MAD, relaxations and nudged elastic bands for an interstitial's hops, then single points of the smaller cell in PET-OMat (57 atoms, at least 10 paths, minima and saddles relaxed again with 281 atoms): 50 min on 16 vCPUs (AMD EPYC).", "The learned potential PET-MAD, finite-difference Hessian to precondition DFT's steps, 7 runs (57 atoms): 48 to 74 s each on 4 vCPUs (AMD EPYC), summing to 7.3 min.", "r²SCAN single point, 20 runs (57 atoms, 1 k-point, charged cell): 10 to 18 s each on 4 vCPUs (AMD EPYC), summing to 4.8 min.", "Together these used 14 vCPU-hours."]}}